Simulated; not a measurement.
{"formula": "Rb2LiCuCl6", "space_group": "Fm-3m", "property": "orbital make-up of the electronic states", "method": {"name": "r²SCAN, with Löwdin's projections of the states", "program": "our DFT code", "known_error": "In our tests on 61 crystals, our DFT code and VASP agreed within 0.05 eV on a centre and 1 point on a share nine times in ten, but another choice of orbitals often changes a share by 10 to 60% of itself, and typically moves a centre by 0.1 eV, or by 0.3 for an early metal's d and 0.7 for a metal's p."}, "notes": ["Our DFT code projects the states on free atoms' orbitals, made orthogonal by Löwdin's method, and our own script averages over energy, so counts and shares are approximate.", "A shell's centre is the mean energy of the middle 80% of its filled states, over all its element's atoms, and its marks are the means around their 10% and 90% points. Its count includes its share of the bonds, so a formally empty shell has one too.", "Energies are from the valence-band top, and states are counted down to −12 eV, or −17 for Rb 4p and Cl 3p. A shell may have gaps between its marks, so its centre is a mean and needn't be a level. Weight in a distant band can pull a mark far out, and the centre too.", "The shares of the highest filled and the lowest empty state are means over any states that are degenerate with them. Those within 0.3 eV can differ, since a flatter band nearby can outweigh that state.", "The rest of the states lies in shells that aren't named, such as most elements' outer s, or in no orbital, as between the atoms. Most metals' empty p shells aren't projected on, so their neighbours' counts and shares take in part of that weight.", "These states are calculated without spin–orbit coupling, which would split Rb 4p.", "The remaining notes are on the crystal's structure and ground state.", "r²SCAN can choose the wrong magnetic order, or give one to a crystal that really has none."], "caution": "The crystal's structure or ground state is in some doubt; see the notes after the results.", "structure": {"cell": {"a": 9.87}, "sites": [["Rb", "8c", 0.25, 0.25, 0.25], ["Li", "4a", 0, 0, 0], ["Cu", "4b", 0.5, 0.5, 0.5], ["Cl", "24e", 0.2609, 0, 0]], "relaxed_in": "r²SCAN", "starting_structure": "a calculated one from the Alexandria database"}, "values": {"filled_shells": {"Rb 4p": {"electrons_per_atom": 6.0, "centre_eV": -8.5, "lower_mark_eV": -8.6, "upper_mark_eV": -8.5}, "Cu 3d": {"electrons_per_atom": 9.1, "centre_eV": -3.34, "lower_mark_eV": -4.6, "upper_mark_eV": -1.4}, "Cl 3p": {"electrons_per_atom": 5.6, "centre_eV": -1.47, "lower_mark_eV": -3.5, "upper_mark_eV": -0.4}}, "shares_within_0.3_eV_of_the_valence_band_top_percent": {"Cl 3p": 97, "Cu 3d": 3, "the rest": 1}, "shares_within_0.3_eV_of_the_conduction_band_bottom_percent": {"Cl 3p": 60, "Cu 3d": 37, "the rest": 3}, "shares_of_the_highest_filled_state_percent": {"Cl 3p": 100}, "shares_of_the_lowest_empty_state_percent": {"Cl 3p": 52, "Cu 3d": 41, "the rest": 6}}, "ground_state": {"method": "r²SCAN", "program": "our DFT code", "energy_above_hull_meV_per_atom": 30, "magnetic_order": "antiferromagnetic"}, "notes_on_the_results": {"notes": ["The highest energy at which Rb 4p holds most of the states is −8.42 eV, and the next band begins 3.60 eV above that.", "The remaining notes are on the crystal's structure and ground state.", "Without a U, the gap in r²SCAN of a compound with moments on an open d shell can be several times too narrow."]}, "run_times": {"this_property": ["Our DFT code, r²SCAN single point with density of states (20 atoms, 75 k-points, 384-point k-mesh for the density of states, spin-polarised): 78 s on 16 vCPUs (Intel Xeon)."]}}